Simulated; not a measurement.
{"formula": "Ac2MgCrO6", "space_group": "P2_1/c", "property": "Bader charges", "method": {"name": "r²SCAN+U (U = 1 eV on Cr), with Bader's analysis of the density", "program": "our DFT code", "known_error": "In our tests on over 100 crystals, our DFT code's and VASP's mean charges of an element differed by 0.01 e in the median, and by about 0.3 e at most, in perchlorates, where our DFT code's match a calculation with all the electrons."}, "notes": ["A Bader charge is not an oxidation state: in a salt it's usually smaller, and in an alloy it also counts how the atoms share the space.", "Our own script averages the atoms' charges, and gives any maximum of the density on a bond between two like atoms of a non-metal or metalloid to those atoms.", "The values leave out spin–orbit coupling.", "The remaining notes are on the crystal's structure and ground state.", "The crystal's structure is within 0.1 Å of space group C2/m.", "r²SCAN+U can choose the wrong magnetic order, or give one to a crystal that really has none."], "structure": {"cell": {"a": 5.623, "b": 5.596, "c": 9.628, "beta": 125.75}, "sites": [["Mg", "2a", 0, 0, 0], ["Cr", "2d", 0.5, 0, 0.5], ["Ac", "4e", 0.2513, 0.0004, 0.7501], ["O", "4e", 0.222, 0.0012, 0.2598], ["O", "4e", 0.2795, 0.7393, 0.0187], ["O", "4e", 0.2758, 0.2536, 0.021]], "relaxed_in": "r²SCAN+U (U = 1 eV on Cr)", "starting_structure": "a calculated one from the Alexandria database"}, "values": {"mean_charges_e": {"Mg": 1.75, "Cr": 2.07, "Ac": 2.28, "O": -1.4}, "mean_basin_volumes_Å3": {"Mg": 4.3, "Cr": 6.5, "Ac": 19.7, "O": 12.1}}, "ground_state": {"method": "r²SCAN+U", "program": "our DFT code", "energy_above_hull_meV_per_atom": 0, "magnetic_order": "ferromagnetic"}, "notes_on_the_results": {"notes": ["The remaining notes are on the crystal's structure and ground state.", "In our tests on oxides of tetravalent or pentavalent Cr, so narrow a gap in r²SCAN with a U was typically a quarter of HSE06's. So it may be several times too narrow, though the only one that we could set against measurement was too wide."]}, "run_times": {"this_property": ["Our DFT code, r²SCAN+U single point with Bader charges (20 atoms, 192 k-points, spin-polarised): 68 s on 16 vCPUs (AMD EPYC)."]}}